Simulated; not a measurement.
{"formula": "UGe3", "space_group": "Pm-3m", "property": "orbital make-up of the electronic states", "method": {"name": "r²SCAN, with Löwdin's projections of the states", "program": "our DFT code", "known_error": "In our tests on 61 crystals, our DFT code and VASP agreed within 0.05 eV on a centre and 1 point on a share nine times in ten, but another choice of orbitals often changes a share by 10 to 60% of itself, and typically moves a centre by 0.1 eV, or by 0.3 for an early metal's d and 0.7 for a metal's p."}, "notes": ["Our DFT code projects the states on free atoms' orbitals, made orthogonal by Löwdin's method, and our own script averages over energy, so counts and shares are approximate.", "A shell's centre is the mean energy of the middle 80% of its filled states, over all its element's atoms, and its marks are the means around their 10% and 90% points. Its count includes its share of the bonds, so a formally empty shell has one too.", "Energies are from the Fermi level, and states are counted down to −12 eV, or −17 for U 6d, Ge 4s and Ge 4p. A shell may have gaps between its marks, so its centre is a mean and needn't be a level. Weight in a distant band can pull a mark far out, and the centre too.", "In reality the 5f states of U are much changed by spin–orbit coupling and by correlation, which are left out, so their figures are only a rough guide.", "Densities of states are of both spins, and are converged to about 5%, except beside narrow peaks and in dips. Those at the Fermi level are averaged over about 0.1 eV, so beside a steep edge they take in its tail.", "The rest of the states lies in shells that aren't named, such as most elements' outer s, or in no orbital, as between the atoms. Most metals' empty p shells aren't projected on, so their neighbours' counts and shares take in part of that weight.", "The d shell of U is wide enough to take in part of the neighbours' states, so its weight in the filled states and at the Fermi level can be too high.", "The remaining notes are on the crystal's structure and ground state.", "A partly filled 5f shell has several states in r²SCAN, and a calculation can end in one that is up to 0.1 eV per atom above the lowest, with another gap and another ranking of the magnetic orders. In our tests, r²SCAN's volumes for metals with moments on uranium ran from 4% too small to 7% too large.", "DFT can miss strong correlation in the 5f bands of uranium, so the real states at the Fermi level may be quite different.", "r²SCAN can give a metal moments that are too large, or that the real one lacks, and can choose the wrong order."], "caution": "The crystal's structure or ground state is in some doubt; see the notes after the results.", "values": {"filled_shells": {"U 6d": {"electrons_per_atom": 3.0, "centre_eV": -4.38, "lower_mark_eV": -9.4, "upper_mark_eV": -1.2}, "U 5f": {"electrons_per_atom": 3.1, "centre_eV": -1.06, "lower_mark_eV": -2.8, "upper_mark_eV": -0.2}, "Ge 4s": {"electrons_per_atom": 1.3, "centre_eV": -8.32, "lower_mark_eV": -11.0, "upper_mark_eV": -3.5}, "Ge 4p": {"electrons_per_atom": 2.3, "centre_eV": -3.34, "lower_mark_eV": -8.3, "upper_mark_eV": -0.9}}, "states_at_the_fermi_level_per_eV_per_atom": 0.76, "mean_states_per_eV_per_atom_in_ranges_from_the_fermi_level": {"−1.5 to 0 eV": 0.68, "−0.3 to 0 eV": 0.56, "0 to 0.3 eV": 0.81, "0 to 1.5 eV": 1.35}, "shares_at_the_fermi_level_percent": {"U 5f": 62, "Ge 4p": 23, "U 6d": 8, "Ge 4s": 5, "the rest": 2}, "states_at_the_fermi_level_per_eV_per_atom_of_its_element": {"U 6d": 0.25, "U 5f": 1.87, "Ge 4s": 0.046, "Ge 4p": 0.24}}, "structure": {"cell": {"a": 4.234}, "sites": [["U", "1a", 0, 0, 0], ["Ge", "3c", 0, 0.5, 0.5]], "relaxed_in": "r²SCAN", "starting_structure": "a measured one from the Crystallography Open Database"}, "ground_state": {"method": "r²SCAN", "program": "our DFT code", "energy_above_hull_meV_per_atom": 0, "magnetic_order": "antiferromagnetic"}, "notes_on_the_results": {"notes": ["Within 1.5 eV of the Fermi level the density of states, per eV and atom and averaged over about 0.1 eV, is highest (2.18) at the upper end of that range. Within 1.5 eV of the Fermi level it is lowest (0.45) at −0.30 eV.", "The remaining notes are on the crystal's structure and ground state.", "The ground state's moments on uranium are the spins alone, without the orbital moments that spin–orbit coupling brings. The real moments on uranium, and their order, may be quite different, and in many such metals they vanish.", "In its magnetic order, a distortion strains the crystal by up to 0.3%, which is averaged out in the structure that is given."]}, "run_times": {"this_property": ["Our DFT code, r²SCAN single point with density of states (8 atoms, 405 k-points, 2,048-point k-mesh for the density of states, spin-polarised): 24 s on 16 vCPUs (AMD EPYC)."]}}